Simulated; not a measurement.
{"formula": "V2FeCo9", "space_group": "P4/mmm", "property": "plasma frequency and Fermi velocity", "method": {"name": "r²SCAN", "program": "The DFT code and BoltzTraP2 26.3.1", "known_error": "In our tests on 28 metals, its plasma frequencies missed the measured ones by 13% in the median and were mostly too high, most of all in the magnets Fe and FeSn, at 1.7 and 2.6 times the measured."}, "notes": ["BoltzTraP2 interpolated the bands from 980 irreducible k-points. The sums over the Fermi surface are at 300 K, without spin–orbit coupling. The plasma frequency is Drude's, unscreened. All electrons are taken to have one mean free path λ, which isn't calculated. Correlations that make electrons heavier are left out.", "These are the figures of the magnetic order that is given, and can change much with that order.", "The remaining notes are on the crystal's structure and ground state.", "r²SCAN puts the magnetic metals Cr, Fe and Co too low in energy beside many of their compounds, so one that has been made can seem unstable, most of all where that element is among its competing phases.", "r²SCAN can give a metal moments that are too large, or that the real one lacks, and can choose the wrong order."], "structure": {"cell": {"a": 3.518, "c": 10.641}, "sites": [["V", "2g", 0, 0, 0.3348], ["Fe", "1a", 0, 0, 0], ["Co", "1c", 0.5, 0.5, 0], ["Co", "2e", 0, 0.5, 0.5], ["Co", "2h", 0.5, 0.5, 0.3349], ["Co", "4i", 0, 0.5, 0.1674]], "relaxed_in": "r²SCAN", "starting_structure": "a calculated one from the Alexandria database"}, "values": {"plasma_frequency_eV": 3.68, "rms_fermi_velocity_1e5_m_per_s": 2.59, "resistivity_times_mean_free_path_1e-16_ohm_m2": 11.1, "lowest_plasma_frequency_eV": 3.13, "highest_plasma_frequency_eV": 3.92, "resistivity_times_mean_free_path_along_best_axis_1e-16_ohm_m2": 9.54, "resistivity_times_mean_free_path_along_worst_axis_1e-16_ohm_m2": 16.4, "spin_polarisation_of_current_percent": -40}, "ground_state": {"method": "r²SCAN", "program": "dft", "energy_above_hull_meV_per_atom": 70, "magnetic_order": "ferrimagnetic"}, "notes_on_the_results": {"notes": ["The plasma frequency is 3.92 eV in the ab plane and 3.13 along c, with a root mean square of 3.68.", "The resistivity times λ is 9.54 × 10⁻¹⁶ Ω m² in the ab plane and 16.4 along c, with a harmonic mean of 11.1.", "The mean plasma frequency is 2.02 eV for the majority spin and 3.07 eV for the minority spin, which add in squares. In these sums the two spins have 0.05 and 0.79 states per eV and atom, with root-mean-square velocities of 5.72 and 2.24 × 10⁵ m/s. With one relaxation time, the current's spin polarisation is 40%, in favour of the minority spin."]}, "run_times": {"this_property": ["r²SCAN single point with band energies, 10 runs (12 atoms, 726 k-points, spin-polarised): from 11 s (bands at 72 k-points) to 31 s (bands at 320 k-points) on 16 vCPUs (AMD EPYC), summing to 3.5 min.", "BoltzTraP2, band interpolation and Boltzmann transport, 4 runs (12 atoms): from 10 s (26 bands, 72 irreducible k-points) to 18 s (27 bands, 980 irreducible k-points) on 4 vCPUs (Intel Xeon), summing to 49 s.", "Together these used 59 vCPU-minutes."]}}